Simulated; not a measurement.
{"formula": "YZr2In", "space_group": "Cmcm", "property": "plasma frequency and Fermi velocity", "method": {"name": "r²SCAN", "program": "The DFT code and BoltzTraP2 26.3.1", "known_error": "In our tests on 28 metals, its plasma frequencies missed the measured ones by 13% in the median and were mostly too high, most of all in the magnets Fe and FeSn, at 1.7 and 2.6 times the measured."}, "notes": ["BoltzTraP2 interpolated the bands from 1224 irreducible k-points. The sums over the Fermi surface are at 300 K, without spin–orbit coupling. The plasma frequency is Drude's, unscreened. All electrons are taken to have one mean free path λ, which isn't calculated. Correlations that make electrons heavier are left out."], "values": {"plasma_frequency_eV": 2.77, "rms_fermi_velocity_1e5_m_per_s": 3.26, "resistivity_times_mean_free_path_1e-16_ohm_m2": 22.6, "lowest_plasma_frequency_eV": 1.51, "highest_plasma_frequency_eV": 3.58, "resistivity_times_mean_free_path_along_best_axis_1e-16_ohm_m2": 14.3, "resistivity_times_mean_free_path_along_worst_axis_1e-16_ohm_m2": 68.8}, "structure": {"cell": {"a": 4.182, "b": 21.706, "c": 4.584}, "sites": [["Y", "4c", 0, 0.1923, 0.25], ["Zr", "4c", 0, 0.5518, 0.25], ["Zr", "4c", 0, 0.9478, 0.25], ["In", "4c", 0, 0.3409, 0.25]], "relaxed_in": "r²SCAN", "starting_structure": "a calculated one from the Alexandria database"}, "ground_state": {"method": "r²SCAN", "program": "dft", "energy_above_hull_meV_per_atom": 41, "magnetic_order": "none"}, "notes_on_the_results": {"notes": ["The plasma frequency is 3.58 eV along a, 2.81 along c and 1.51 along b, with a root mean square of 2.77. On their own k-mesh, these sums have 0.72 states per eV and atom at the Fermi level.", "The resistivity times λ is 14.3 × 10⁻¹⁶ Ω m² along a, 20.7 along c and 68.8 along b, with a harmonic mean of 22.6."]}, "run_times": {"this_property": ["r²SCAN single point with band energies (8 atoms, 280 k-points, bands at 81 k-points): 23 s on 4 vCPUs (AMD EPYC).", "r²SCAN single point with band energies, 6 runs (8 atoms, 280 k-points): from 9 s (bands at 320 k-points) to 24 s (bands at 1,224 k-points) on 16 vCPUs (AMD EPYC), summing to 86 s.", "BoltzTraP2, band interpolation and Boltzmann transport, 4 runs (8 atoms, 8 bands): from 3 s (81 irreducible k-points) to 9 s (1,224 irreducible k-points) on 4 vCPUs (AMD EPYC), summing to 19 s.", "Together these used 26 vCPU-minutes."]}}